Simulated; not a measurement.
{"formula": "Sr16Mn8O29", "space_group": "P1", "property": "Bader charges", "method": {"name": "r²SCAN+U (U = 1.7 eV on Mn), with Bader's analysis of the density", "program": "our DFT code", "known_error": "In our tests on over 100 crystals, our DFT code's and VASP's mean charges of an element differed by 0.01 e in the median, and by about 0.3 e at most, in perchlorates, where our DFT code's match a calculation with all the electrons."}, "notes": ["Sites are numbered by element in the order of the structure's list, and are given only where an element's atoms differ by 0.05 e or more.", "A Bader charge is not an oxidation state: in a salt it's usually smaller, and in an alloy it also counts how the atoms share the space.", "Our own script averages the atoms' charges, and gives any maximum of the density on a bond between two like atoms of a non-metal or metalloid to those atoms.", "The remaining notes are on the crystal's structure and ground state.", "In our tests on oxides, the gap in r²SCAN with a U missed measured ones by 0.5 eV on average, and was about as often too wide as too narrow.", "r²SCAN+U can choose the wrong magnetic order, or give one to a crystal that really has none."], "values": {"mean_charges_e": {"Sr": 1.58, "Mn": 1.76, "O": -1.36}, "charges_of_unlike_sites_e": {"Mn1": 1.69, "Mn2": 1.97, "Mn3": 1.97, "Mn4": 1.69, "Mn5": 1.71, "Mn6": 1.69, "Mn7": 1.71, "Mn8": 1.68, "O1": -1.31, "O2": -1.34, "O3": -1.31, "O4": -1.38, "O5": -1.41, "O6": -1.37, "O7": -1.39, "O8": -1.32, "O9": -1.28, "O10": -1.24, "O11": -1.33, "O12": -1.41, "O13": -1.36, "O14": -1.4, "O15": -1.4, "O16": -1.31, "O17": -1.28, "O18": -1.35, "O19": -1.35, "O20": -1.41, "O21": -1.4, "O22": -1.4, "O23": -1.33, "O24": -1.33, "O25": -1.35, "O26": -1.39, "O27": -1.41, "O28": -1.4, "O29": -1.37}, "mean_basin_volumes_Å3": {"Sr": 16.3, "Mn": 8.6, "O": 13.9}}, "structure": {"cell": {"a": 6.829, "b": 10.244, "c": 10.803, "alpha": 90.12, "beta": 90.06, "gamma": 104.39}, "sites": [["Sr", "1a", 0, 0, 0], ["Sr", "1a", 0.0031, 0.9868, 0.5052], ["Sr", "1a", 0.1775, 0.5864, 0.2625], ["Sr", "1a", 0.1966, 0.6032, 0.765], ["Sr", "1a", 0.2336, 0.231, 0.2506], ["Sr", "1a", 0.2566, 0.2436, 0.7556], ["Sr", "1a", 0.4243, 0.8469, 0.5083], ["Sr", "1a", 0.4464, 0.8504, 0.0034], ["Sr", "1a", 0.4817, 0.493, 0.512], ["Sr", "1a", 0.5067, 0.491, 0.01], ["Sr", "1a", 0.6766, 0.0841, 0.2491], ["Sr", "1a", 0.6817, 0.1011, 0.7543], ["Sr", "1a", 0.7359, 0.7343, 0.2607], ["Sr", "1a", 0.754, 0.7502, 0.764], ["Sr", "1a", 0.9284, 0.3508, 0.0065], ["Sr", "1a", 0.9446, 0.3374, 0.5082], ["Mn", "1a", 0.2128, 0.9153, 0.253], ["Mn", "1a", 0.2171, 0.921, 0.7595], ["Mn", "1a", 0.463, 0.1677, 0.006], ["Mn", "1a", 0.4708, 0.1692, 0.5055], ["Mn", "1a", 0.7111, 0.4151, 0.2613], ["Mn", "1a", 0.7202, 0.4201, 0.755], ["Mn", "1a", 0.9581, 0.665, 0.5085], ["Mn", "1a", 0.9725, 0.6725, 0.0078], ["O", "1a", 0.081, 0.7852, 0.6406], ["O", "1a", 0.083, 0.7872, 0.3686], ["O", "1a", 0.105, 0.8057, 0.8946], ["O", "1a", 0.1811, 0.5826, 0.5182], ["O", "1a", 0.2142, 0.6006, 0.018], ["O", "1a", 0.2276, 0.2493, 0.0065], ["O", "1a", 0.2474, 0.2538, 0.4965], ["O", "1a", 0.3286, 0.0307, 0.1207], ["O", "1a", 0.3331, 0.036, 0.6332], ["O", "1a", 0.3464, 0.0525, 0.8748], ["O", "1a", 0.355, 0.0552, 0.3773], ["O", "1a", 0.4355, 0.8269, 0.2478], ["O", "1a", 0.4525, 0.8436, 0.7581], ["O", "1a", 0.471, 0.4831, 0.2682], ["O", "1a", 0.4962, 0.5072, 0.7495], ["O", "1a", 0.5781, 0.284, 0.142], ["O", "1a", 0.5889, 0.2944, 0.8905], ["O", "1a", 0.6056, 0.3056, 0.6195], ["O", "1a", 0.6988, 0.0931, 0.0047], ["O", "1a", 0.7109, 0.096, 0.4976], ["O", "1a", 0.721, 0.7375, 0.5163], ["O", "1a", 0.748, 0.7572, 0.0163], ["O", "1a", 0.8163, 0.5204, 0.4042], ["O", "1a", 0.8502, 0.549, 0.8674], ["O", "1a", 0.8532, 0.5554, 0.1361], ["O", "1a", 0.9321, 0.3286, 0.2658], ["O", "1a", 0.9616, 0.3494, 0.7485], ["O", "1a", 0.9705, 0.9831, 0.2447], ["O", "1a", 0.9809, -0.0006, 0.7562]], "relaxed_in": "r²SCAN+U (U = 1.7 eV on Mn)", "starting_structure": "a calculated one from the Materials Project"}, "ground_state": {"method": "r²SCAN+U", "program": "our DFT code", "energy_above_hull_meV_per_atom": 0, "magnetic_order": "ferrimagnetic"}, "notes_on_the_results": {"notes": ["The remaining notes are on the crystal's structure and ground state.", "Its opposed Mn moments are equal, as in an antiferromagnet, and it counts as ferrimagnetic only because no symmetry relates their sites."]}, "run_times": {"this_property": ["Our DFT code, r²SCAN+U single point with Bader charges (53 atoms, 64 k-points, spin-polarised): 5.8 min on 16 vCPUs (AMD EPYC)."]}}